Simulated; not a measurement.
{"title": "GaCl(g) → GaCl*, on AlN(000-1)-2×2 with Al adatoms", "sort": "adsorption of a growth species", "process": "epitaxy on AlN from the vapour, or its doping, pretreatment or contamination", "equation": "GaCl(g) → GaCl*", "surface": "AlN(000-1)-2×2 with Al adatoms: the face that ends in N, with one adatom over a hollow and one rest atom in each 2×2 unit. It is clean. In the equation, * marks a group on the surface.", "molecules": ["gallium monochloride"], "series": [{"series": "adsorption of a growth species, as the crystal changes (reaction: GaCl(g) → GaCl*; face: (000-1)-2×2 with metal adatoms; cover: none)", "what_changes": "the crystal", "here": "AlN"}, {"series": "adsorption of a growth species, as the face changes (reaction: GaCl(g) → GaCl*; crystal: AlN; cover: none)", "what_changes": "the face", "here": "(000-1)-2×2 with metal adatoms"}, {"series": "adsorption of a growth species, as the reaction changes (crystal: AlN; face: (000-1)-2×2 with metal adatoms; cover: none)", "what_changes": "the reaction", "here": "GaCl(g) → GaCl*"}], "method": {"slab": "The slab has 8 atomic layers, and was built at the bulk's r²SCAN+rVV10 lattice constants. Its lowest two layers are held, as is the underside's ending of H on three dangling bonds in four and NH₃ on the fourth. The top's reconstruction and cover were chosen, and weren't tested against others. For this record DFT relaxed all but the 45 held atoms of the slab's 120 (Al₅₁N₅₁H₁₈), in a periodic cell of 10.75 by 10.75 Å at 120° (1.00 nm²) that is 27.5 Å high.", "dft": "Plane-wave PAW DFT in our DFT code, with a cutoff of 510 eV (around which the plane waves fade out), a 2×2 mesh of k-points shifted from Γ by 0.5 and 0.5 of a step, Gaussian smearing of 0.02 eV and a dipole correction. Each gas is one molecule in a box, at the same cutoff. Structures were converged on r²SCAN+rVV10's own forces, to 0.03 eV/Å unless a doubt says otherwise, by our optimiser, in which a learned potential only chooses the next point. Each energy is then a single point with a search for lower electronic states, magnetic ones included. The values in HSE06-D3(BJ), rev-vdW-DF2, RPBE and ωB97M-V are such single points on r²SCAN+rVV10's structures, and not those methods' own minima or saddles. RPBE has no dispersion term, so can put a state that dispersion binds, as it does a large adsorbed molecule, far too high.", "search": "Where a state's sites or forms were searched, that was done with the potential PET-MAD (PET-MAD-S 1.6, learned from r²SCAN without spin), with D3(BJ) added. DFT relaxed the lowest few, and its lowest is given, passing over any that were seen to have split or swapped atoms. A lower form may exist."}, "known_errors": ["This sort of step hasn't been checked against measurements. Where 17 of our saddles' energies from the gas were set against experiments, mostly for small molecules on silicon and metals, r²SCAN+rVV10 was off by 0.38 eV on average (70% of their mean size), and too low in 16. On the same structures the error was 0.30 eV (55%) in rev-vdW-DF2, 0.28 eV (51%) in RPBE.", "On our structures, mostly of non-metals, VASP's single points repeated 133 of r²SCAN+rVV10's barriers to 0.008 eV on average (1% of their mean size), and 159 reaction energies to 0.012 eV (1%). A finer k-mesh moved such values by under 0.01 eV on average (under 1%), and by 0.17 eV at most.", "Energies are electronic ones, extrapolated to no smearing, with no zero-point, thermal or entropy terms and no spin–orbit coupling. They hold for this slab and coverage, and the slab's size wasn't varied for this case."], "doubts": ["Some of these results are doubtful; see the notes after them."], "values": [{"quantity": "adsorption energy", "definition": "The energy with the molecule in the lowest place that was found, less that of the surface and the molecule apart, so it's negative where it binds. No path from the gas was calculated.", "eV": {"r²SCAN+rVV10": -1.55, "HSE06-D3(BJ)": -1.68, "rev-vdW-DF2": -1.17, "RPBE": -0.68, "ωB97M-V": -1.4}, "agreement": "The slab's 4 methods with dispersion agree on the sign, and span 0.51 eV, or 33% of r²SCAN+rVV10's value. RPBE, without dispersion, has the same sign as r²SCAN+rVV10."}], "states": {"about": "All of these are r²SCAN+rVV10's, unless a key names another method. An atom's number is its place in the cell, and a bonded neighbour is any atom within about 1.3 times the sum of the covalent radii, which at a saddle can be a mere contact. A slab's gap and edges are those of the whole thin slab at its k-points, surface states and underside included, so they aren't the material's own. Those points omit Γ, so they can overstate even the slab's gap, and serve only to compare states. Where a molecule has no bound empty level, its LUMO is a state of its box. The dipole is the whole cell's, and is positive where its positive end is on top.", "each": [{"state": "the surface", "formula": "Al₅₁N₅₁H₁₈", "forms_relaxed_by_dft": 1, "gap_eV": {"r²SCAN+rVV10": 1.78, "HSE06-D3(BJ)": 2.39}, "band_edges_from_the_vacuum_eV": {"r²SCAN+rVV10": {"highest_filled": -4.39, "lowest_empty": -2.61}, "HSE06-D3(BJ)": {"highest_filled": -4.72, "lowest_empty": -2.34}}, "dipole_e_Å": 0.96}, {"state": "GaCl in the gas", "formula": "GaCl", "bonded_neighbours_Å": {"Ga1": "Cl2 2.20", "Cl2": "Ga1 2.20"}, "bader_charges_e": {"Ga1": 0.65, "Cl2": -0.65}, "homo_lumo_gap_eV": {"r²SCAN+rVV10": 4.64, "HSE06-D3(BJ)": 5.15}}, {"state": "GaCl on the surface", "formula": "Al₅₁GaN₅₁H₁₈Cl", "forms_relaxed_by_dft": 2, "bonded_neighbours_Å": {"Ga121": "N8 1.92, Cl122 2.15, Al119 2.40", "Cl122": "Ga121 2.15"}, "bader_charges_e": {"Ga121": 0.57, "Cl122": -0.61}, "gap_eV": {"r²SCAN+rVV10": 1.91, "HSE06-D3(BJ)": 2.55}, "band_edges_from_the_vacuum_eV": {"r²SCAN+rVV10": {"highest_filled": -4.93, "lowest_empty": -3.01}, "HSE06-D3(BJ)": {"highest_filled": -5.28, "lowest_empty": -2.73}}, "dipole_e_Å": 0.66, "positions_Å": "N8 4.54 4.66 16.43; Al119 2.07 4.66 17.61; Ga121 4.36 4.65 18.34; Cl122 6.12 4.65 19.56"}]}, "notes_on_the_results": {"doubts": ["With the molecule on it, the slab's own N8–Al119 parted, so the adsorption energy includes that opening."]}, "run_times": ["relaxations with the learned potential PET-MAD and D3(BJ) (122 atoms): 225 s on 8 vCPUs (AMD EPYC).", "r²SCAN+rVV10 relaxation in our DFT code, with the learned potential PET-MAD choosing the steps, 3 runs (120 to 122 atoms): 142 to 201 s each on 16 vCPUs (AMD EPYC, Intel Xeon).", "r²SCAN+rVV10 single point in our DFT code, with a search for lower electronic states, 3 runs (120 to 122 atoms): 85 to 688 s each on 16 vCPUs (AMD EPYC, Intel Xeon).", "rev-vdW-DF2 single point in our DFT code, with a search for lower electronic states, 2 runs (120 to 122 atoms): 90 to 99 s each on 16 vCPUs (AMD EPYC, Intel Xeon).", "RPBE single point in our DFT code, with a search for lower electronic states, 2 runs (120 to 122 atoms): 54 to 57 s each on 16 vCPUs (Intel Xeon 6975P-C).", "HSE06-D3(BJ) single point in our DFT code, with a search for lower electronic states (120 atoms): 582 s on 16 vCPUs (Intel Xeon).", "ωB97M-V single point in our DFT code, with a search for lower electronic states (120 atoms): 1,142 s on 16 vCPUs (AMD EPYC).", "r²SCAN+rVV10 relaxation of a molecule in our DFT code, with the learned potential PET-MAD choosing the steps (2 atoms): 15 s on 8 vCPUs (AMD EPYC).", "r²SCAN+rVV10 single point of a molecule in our DFT code, with a search for lower electronic states (2 atoms): 13 s on 8 vCPUs (AMD EPYC).", "rev-vdW-DF2 single point of a molecule in our DFT code, with a search for lower electronic states (2 atoms): 8 s on 8 vCPUs (AMD EPYC).", "RPBE single point of a molecule in our DFT code, with a search for lower electronic states (2 atoms): 5 s on 8 vCPUs (AMD EPYC).", "HSE06-D3(BJ) single point of a molecule in our DFT code, with a search for lower electronic states (2 atoms): 11 s on 8 vCPUs (AMD EPYC).", "ωB97M-V single point of a molecule in our DFT code, with a search for lower electronic states (2 atoms): 25 s on 8 vCPUs (AMD EPYC).", "HSE06-D3(BJ) single point in our DFT code, with a search for lower electronic states (122 atoms): 20 s on one H100.", "ωB97M-V single point in our DFT code, with a search for lower electronic states (122 atoms): 39 s on one H100."]}